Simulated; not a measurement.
{"formula": "La5Si3N9", "space_group": "Cmce", "property": "elastic stiffness", "method": {"name": "r²SCAN, from the stresses under strains of about 1% with the atoms relaxed, at 0 K", "program": "dft", "known_error": "In our tests of r²SCAN on semiconductors and insulators without moments, the bulk modulus was typically 6% from the measured one (167 crystals), and the shear modulus 4%, mostly too high (57)."}, "notes": ["The constants are the independent ones, in Voigt's notation, with x along a and y in the plane of a and b.", "The first three moduli are a polycrystal's, as Hill's means of Reuss's and Voigt's bounds, and they give the sound speeds and the Debye temperature. The hydrostatic bulk modulus is a single crystal's, in the limit of zero pressure. The minimum conductivity is Cahill's estimate of what vibrations alone would carry in the same solid fully disordered, at high temperature, and isn't the crystal's.", "An elastically stable crystal can still have unstable vibrations.", "The remaining notes are on the crystal's structure and ground state.", "The gap in r²SCAN is typically 20 to 30% too narrow, by our tests."], "values": {"bulk_modulus_GPa": 144, "shear_modulus_GPa": 79.6, "young_modulus_GPa": 202, "poisson_ratio": 0.27, "elastically_stable": true, "elastic_constants_GPa": {"C11": 257, "C12": 86.6, "C13": 66.7, "C22": 247, "C23": 104, "C33": 281, "C44": 75.7, "C55": 64.8, "C66": 86.2}, "density_g_per_cm3": 6.14, "hydrostatic_bulk_modulus_GPa": 144, "bulk_modulus_bounds_GPa": [144, 144], "shear_modulus_bounds_GPa": [78.7, 80.5], "universal_anisotropy_index": 0.12, "bulk_over_shear_modulus": 1.81, "young_moduli_along_x_y_z_GPa": [223, 192, 233], "linear_compressibilities_along_x_y_z_per_TPa": [2.58, 2.26, 2.11], "longitudinal_sound_speed_km_per_s": 6.38, "transverse_sound_speed_km_per_s": 3.6, "mean_sound_speed_km_per_s": 4.0, "debye_temperature_K": 490, "minimum_lattice_thermal_conductivity_W_per_m_K": 1.3}, "structure": {"cell": {"a": 10.677, "b": 11.435, "c": 16.032}, "sites": [["La", "8d", 0.2068, 0, 0], ["La", "8f", 0, 0.0038, 0.3863], ["La", "8f", 0, 0.0179, 0.8378], ["La", "16g", 0.2106, 0.2436, 0.6305], ["Si", "8e", 0.25, 0.0357, 0.25], ["Si", "8f", 0, 0.2223, 0.2737], ["Si", "8f", 0, 0.2381, 0.4824], ["N", "8f", 0, 0.1365, 0.0444], ["N", "8f", 0, 0.1626, 0.7056], ["N", "8f", 0, 0.2299, 0.8757], ["N", "16g", 0.1246, 0.1304, 0.2575], ["N", "16g", 0.1312, 0.1471, 0.4996], ["N", "16g", 0.2382, 0.0354, 0.8453]], "relaxed_in": "r²SCAN", "starting_structure": "a calculated one from the Materials Project"}, "ground_state": {"method": "r²SCAN", "program": "dft", "energy_above_hull_meV_per_atom": 0, "magnetic_order": "none"}, "run_times": {"this_property": ["r²SCAN relaxation in a fixed cell for the elastic constants, 6 runs (68 atoms, 18 k-points): from 38 s (3 steps) to 2.1 min (6 steps) on 16 vCPUs, summing to 8.5 min.", "r²SCAN relaxation in a fixed cell for the elastic constants (68 atoms, 18 k-points, 6 steps): 4.0 min on 4 vCPUs (Intel Xeon 6975P-C).", "Together these used 2.5 vCPU-hours."]}}